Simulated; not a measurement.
{"formula": "K3Pa2UN6", "space_group": "C2/m", "property": "magnetic ground state among collinear orders", "method": {"name": "r²SCAN", "program": "dft", "known_error": "On compounds of Ce, Yb and the actinides in our tests, it told rightly whether a magnet has a net moment or is an antiferromagnet in 29 of 41, and gave moments to 30 of 43 that have no magnetic order. Its competing phases and elements may have used any of our builds. Put on one zero, their energies agreed within 0.13 meV per atom in nine of ten, but about one magnetic run in fifty ended in another state."}, "notes": ["The moments are spins alone, and a site's is that within a sphere whose radius is about 0.4 of its atom's shortest bond.", "The values with spin–orbit coupling rest on a further run, with no atom moved and the spins started along c. All the others leave it out. A small change in an actinide's spin doesn't show that the coupling matters little.", "Few compounds of Pa have been made, so a missing competing phase is likelier than usual.", "A partly filled 5f shell has several states in r²SCAN, and a calculation can end in one that is up to 0.1 eV per atom above the lowest, with another gap and another ranking of the magnetic orders. In our tests against measurement, r²SCAN bound U₂N₃ too strongly, by 0.12 to 0.15 eV per atom, though it had UN's formation energy right.", "The moments on uranium are the spins alone, without the orbital moment, which opposes the spin and is usually as large or larger. The real moments on uranium, and their order, may be quite different, or they may vanish.", "r²SCAN puts the filled 5f levels of uranium too high and the empty ones too low, so the real gap may be much wider than r²SCAN's.", "With spin–orbit coupling a gap in r²SCAN is usually too narrow, so it needn't be nearer the real one than the gap without."], "caution": "Some of these results are doubtful; see the notes after them.", "structure": {"cell": {"a": 6.201, "b": 10.741, "c": 6.705, "beta": 107.95}, "sites": [["K", "2a", 0, 0, 0], ["K", "4g", 0, 0.335, 0], ["Pa", "4h", 0, 0.1667, 0.5], ["U", "2d", 0, 0.5, 0.5], ["N", "4i", 0.2234, 0, 0.6606], ["N", "8j", 0.2187, 0.3349, 0.6609]], "relaxed_in": "r²SCAN", "starting_structure": "a calculated one from the Alexandria database"}, "values": {"magnetic_order": "antiferromagnetic", "kind_of_order_is_decided_in_this_method": false, "net_moment_μB_per_formula_unit": 0.0, "site_moments_μB": {"U": [0.93, -0.93]}, "with_spin_orbit": {"sizes_of_spin_moments_μB": {"U": 0.83}}, "without_it_on_the_same_k_points": {"sizes_of_spin_moments_μB": {"U": 0.93}}, "list_of_orders": [{"order": "the ground state's order (spins opposed in none of the U–U pairs at 6.20 Å and all at 6.70 Å)", "energy_meV_per_magnetic_atom": -0.4}, {"order": "parallel spins", "energy_meV_per_magnetic_atom": 0}, {"order": "spins opposed in 2/3 of the U–U pairs at 6.20 Å and all at 6.70 Å", "energy_meV_per_magnetic_atom": 0.4}, {"order": "spins opposed in 2/3 of the U–U pairs at 6.20 Å and none at 6.70 Å", "energy_meV_per_magnetic_atom": 0.7}]}, "ground_state": {"method": "r²SCAN", "program": "dft", "energy_above_hull_meV_per_atom": 0}, "notes_on_the_results": {"notes": ["By their coarse meshes of k-points, the list's energies can be several meV off.", "The magnetic order is undecided, since the lowest states are too close to rank with confidence. One of them has a net moment of 1.0 μB per formula unit, and the values are for another. Spins are parallel out to 6.20 Å, and opposed in all of the U–U pairs at 6.70 Å and in all at 7.60 Å. The spins form alternating (001) layers, 6.4 Å apart. With its spins parallel, the net moment is 1.00 μB per formula unit, which counts the spin outside the spheres too.", "This is the lowest state found from seven collinear starts. The list's distances and energies, per U, are from rougher runs with fewer k-points, on the structure relaxed from parallel spins. With the full k-points, and relaxed only where that promised a gain, this state lies 0.4 meV per U below parallel spins. Relaxing this order promised next to no gain, so its structure is the one to which the parallel start relaxed. The gap depends on the order: in r²SCAN and on the same k-points, another state, with a net moment of 1.0 μB per formula unit, has a gap that is 0.11 eV narrower. The list leaves out the state without moments, which lies at +485."]}}